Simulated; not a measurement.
{"formula": "Cs2NaSb", "space_group": "P6_3/mmc", "property": "Mössbauer parameters", "of": {"nucleus": "121Sb"}, "method": {"name": "r²SCAN+rVV10", "program": "dft", "known_error": "In our tests its isomer shifts missed 16 measured ones by 0.5 mm/s on average, and its quadrupole couplings missed 83 measured ones of various elements, three of them Sb's, by 10% in the median."}, "notes": ["The parameters are for atoms at rest. Velocities are for the γ ray of 37.13 keV. The coupling is eQVzz, for the ground level's tabulated quadrupole moment Q of −543 mb (Stone, IAEA, INDC(NDS)-0833, 2021).", "The isomer shift is against InSb, from the density at the nucleus by a straight line that is fitted to the measured shifts of 16 sites. In our tests that line put InSb itself at +0.47 mm/s, and not at zero. How well it ranks similar crystals hasn't been tested.", "Spin–orbit coupling is left out, which can move the gradients at and beside Sb. In our tests it moved some heavy elements' by next to nothing, and Bi's in Bi₂Se₃ by over half.", "The remaining notes are on the crystal's structure and ground state.", "Without spin–orbit coupling, a narrow gap in r²SCAN+rVV10 of a compound of Sb, Te, Hg or Tl can be too wide as well as too narrow.", "With spin–orbit coupling a gap in r²SCAN+rVV10 is usually too narrow, so it needn't be nearer the real one than the gap without."], "values": {"sites": {"Sb": {"isomer_shift_mm_per_s": 0.88, "quadrupole_coupling_mm_per_s": 1.46, "Vzz_1e21_V_per_m2": -3.32, "asymmetry": 0, "Vzz_axis": "along c"}}}, "structure": {"cell": {"a": 5.76, "c": 12.361}, "sites": [["Cs", "4f", "1/3", "2/3", 0.5858], ["Na", "2b", 0, 0, 0.25], ["Sb", "2c", "1/3", "2/3", 0.25]], "relaxed_in": "r²SCAN+rVV10", "starting_structure": "a calculated one, made by putting other elements into a structure from the Materials Project or the Crystallography Open Database and relaxing it with the learned potential PET-OMat"}, "ground_state": {"method": "r²SCAN+rVV10", "program": "dft", "energy_above_hull_meV_per_atom": 0, "magnetic_order": "none"}, "notes_on_the_results": {"notes": ["By Löwdin's projections, Sb's valence shell holds 1.63 s and 4.10 p electrons, of which the p orbital along the axis of Vzz holds 1.37 electrons, and the two across it 1.36 each on average. These counts move charge from anions to cations, so they compare only between sites with like neighbours, and to about 0.03 electron. In our tests an imbalance of under 0.2 electron followed the gradient poorly. In a few test crystals an s electron was worth about −19 mm/s of shift, and a p electron +1."]}, "run_times": {"this_property": ["r²SCAN+rVV10 single point with electric field gradients (8 atoms, 147 k-points): 14 s on 4 vCPUs (Intel Xeon).", "r²SCAN+rVV10 single point (8 atoms, 147 k-points): 22 s on 4 vCPUs (Intel Xeon).", "Together these used 2.4 vCPU-minutes."]}}